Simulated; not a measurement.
{"what": "The passage of one He atom from the gas through monolayer 1H-MoS₂ with a vacancy of one Mo and all its six S neighbours.", "series": ["Gases through monolayer 1H-MoS₂ with a vacancy of one Mo and all its six S neighbours (the gas changes)", "He through openings in monolayer 1H-MoS₂ (the opening changes)", "He through sheets with a vacancy of one metal and all its six chalcogen neighbours (the sheet changes)"], "method": "Plane-wave PAW DFT in VASP 6.6.1, with Gaussian smearing of 0.01 eV, and a correction of the energy for the cell's dipole. Structures, and every value that names no other method, are from r²SCAN+rVV10 on Γ alone, at its own lattice constant. Structures, paths and vibrations are on quicker settings (450 eV, coarser grids and softer datasets), and the values under energies are single points at 500 eV. At each minimum and top the next lower total moment was tried too. So was the next higher, if the free guest and the empty sheet have that much, if moments were opposed, or if the gap for turning a spin was under 1.2 eV. Where a low-lying state had two or more unpaired electrons on separate atoms, one start with those opposed was tried as well. The values of HSE06+D3(BJ), rev-vdW-DF2, RPBE+D3(0) are single points at those structures, from r²SCAN+rVV10's lowest spin state and any of another total within 0.4 eV, and not their own minima or saddles. HSE06's coarse exchange grid moves a helium atom's energy with its place, so each of its values counts from the lone atom at that same place. D3 is added by the library dftd3, with no three-body term. Each value under energies includes the change that r²SCAN+rVV10 gave on a shifted 2×2 k-mesh. The periodic cell is neutral, with one guest, and the sheet free-standing, with no substrate or field. Spin is collinear, with no spin–orbit coupling. Energies are static, with no zero-point or thermal terms, except where they say so.", "search": "The learned potential PET-MAD-S 1.6 proposed the structures. It relaxed the gas from 36 random places and turns within the sheet, each at a fixed height and within 3.4 Å of the defect's middle, and from ten above it. From 4 of the lowest of those in which the gas and the sheet stayed whole, it pulled the gas out to both sides, which gave 4 whole ways through. r²SCAN+rVV10 followed the lowest from end to end, by our own optimiser: each image was relaxed across the path, with a spring to its proposed place, and the saddles of any highest humps were then converged with no spring. A saddle's order was tested only in the gas's own vibrations. Minima were relaxed in r²SCAN+rVV10 with every atom free and the cell fixed. No way was tried on which the gas comes out in pieces or changes atoms with the sheet, and reactions weren't searched for, so a lower route or minimum may exist.", "lab_check": "This kind missed four of its five marks against measurements, in r²SCAN+rVV10, one of them only for want of two rates. The barriers out of bilayer silica's cage for Ar, Kr and Xe are 1% under, 11% over and 22% over those that we infer from release temperatures on Ru (Zhong et al., Adv. Funct. Mater. 29, 1806583), so their rise from Ar to Xe is 57% too steep. Ten wells on graphene are 19% deeper in all than values scaled from graphite's, and neon's twice as deep. Three wells' heights are within 4%. Of twelve measured limits on rates through perfect sheets, ten are met, and for two we have no rate. We found no measured barrier for a known vacancy, boundary or hole, so those are unchecked.", "known_errors": "The search can miss a lower path or minimum. Eight random cases were searched again, harder and from another seed: seven gave the same within 2 meV, and one a top 16% higher. In cells 1.8 times as large, three cases on graphene and h-BN had tops and wells within 7%. The other functionals are at the main one's lattice constant, so part of their spread is strain. In graphene and h-BN, RPBE gains about 0.8 eV for each Å by which the sheet's bonds lengthen in all, which can be most of a low barrier, and rev-vdW-DF2 a third of that. On the chalcogenides that turns the relaxations' noise into up to 0.01 eV, or all of helium's well. ", "definitions": "Energies count from the free, relaxed gas and the empty sheet, unless they say otherwise. The path runs from above the sheet to below it. A height is that of the gas's centre of mass over the sheet's middle plane, as that lies about the opening. A well is a minimum in which the gas is whole, and none of its atoms lies within 1.2 times their covalent radii's sum of one of the sheet's. A minimum that fails that test counts as bonded, but for a noble gas's. The energy that is simply called the well's is that of the lowest before the path's first hump, or where the faces are alike, of any deeper one after its last, whose mirror image would come first. One within the opening is any between the first and last humps, and can lie outside the sheet. The contacts are the shortest, and the tightest for the atoms' covalent radii, and needn't be whole shells. An element's widening is the mean move, away from the gas and within the sheet's plane, of its atom that is nearest to the gas and any up to 0.3 Å further.", "empty_sheet": {"cell": "Mo26S48", "lattice_constant_A": 3.176, "faces_are_alike": true, "widest_straight_channel_radius_to_the_nuclei_A": 3.09, "cell_moment_muB": {"r²SCAN+rVV10": 6.0, "HSE06+D3(BJ)": 6.0, "rev-vdW-DF2": 6.0, "RPBE+D3(0)": 6.0}, "largest_opposed_moments_in_the_atoms'_spheres_muB": {"HSE06+D3(BJ)": [1.12, -0.21]}, "gap_between_the_cells_levels_at_Γ_eV": {"r²SCAN+rVV10": 0.27, "HSE06+D3(BJ)": 0.69}, "about": "It was relaxed from the lowest form that an earlier search, in our DFT code, had found from starts near the plain cut. One whose atoms have hopped to other sites could be lower.", "largest_move_as_the_opening_relaxed_A": 0.31}, "free_gas": {"moment_muB": 0}, "energies": {"top_over_the_free_gas_eV": {"r²SCAN+rVV10": 0.42, "HSE06+D3(BJ)": 0.23, "rev-vdW-DF2": 0.46, "RPBE+D3(0)": 0.39}, "well_over_the_free_gas_eV": {"r²SCAN+rVV10": -0.016, "HSE06+D3(BJ)": -0.023, "rev-vdW-DF2": -0.024, "RPBE+D3(0)": -0.033}, "top_over_the_well_eV": {"r²SCAN+rVV10": 0.44, "HSE06+D3(BJ)": 0.25, "rev-vdW-DF2": 0.49, "RPBE+D3(0)": 0.43}}, "agreement": {"top_over_the_free_gas": "The 4 functionals span 0.23 eV (55% of r²SCAN+rVV10's value), and agree on the sign.", "well_over_the_free_gas": "The 4 functionals span 0.017 eV (106% of r²SCAN+rVV10's value), and agree on the sign."}, "the_gas's_vibrations_per_cm": {"about": "Harmonic, with the sheet held still, and negative where imaginary. Those under about 100 are within the noise.", "at_the_top": [223, 231], "along_the_path": -47}, "what_zero_point_energy_would_add_to_the_top_eV": 0.028, "rates": {"about": "Passages a second through one opening, from the gas at 1 bar, by harmonic transition-state theory with no tunnelling: the prefactor times exp(−top/kT). The prefactor has the ideal gas's free energy, and its vibrations and zero-point energy, free and at the top, with the sheet held still and soft or imaginary modes taken as at least 50 cm⁻¹. It counts one saddle, however many alike there are, and assumes that the opening is empty, so it's rough, by a factor of ten or more. A method whose rate would exceed that at which the gas arrives at the channel is left out.", "at_25_C": {"the_gas's_entropy_J_per_mol_K": 126, "log10_of_arrivals_per_s": 9.4, "log10_of_the_prefactor_per_s": 7.2, "log10_of_the_rate_per_s": {"r²SCAN+rVV10": 0.1, "HSE06+D3(BJ)": 3.3, "rev-vdW-DF2": -0.6, "RPBE+D3(0)": 0.6}, "spread_in_decades": 3.9}, "at_400_C": {"the_gas's_entropy_J_per_mol_K": 143, "log10_of_arrivals_per_s": 9.2, "log10_of_the_prefactor_per_s": 7.4, "log10_of_the_rate_per_s": {"r²SCAN+rVV10": 4.2, "HSE06+D3(BJ)": 5.7, "rev-vdW-DF2": 3.9, "RPBE+D3(0)": 4.5}, "spread_in_decades": 1.7}}, "well_before_the_top": {"height_A": 3.45, "from_the_axis_A": 0.06, "closest_contacts_A": ["He to S 3.83", "He to S 3.89", "He to S 3.91", "He to Mo 4.59", "He to Mo 4.61", "He to Mo 4.62"], "bader_charge_e": -0.01, "largest_move_of_a_sheet_atom_A": 0.0, "cell_moment_muB": {"r²SCAN+rVV10": 6.0, "HSE06+D3(BJ)": 6.0, "rev-vdW-DF2": 6.0, "RPBE+D3(0)": 6.0}, "largest_opposed_moments_in_the_atoms'_spheres_muB": {"HSE06+D3(BJ)": [1.12, -0.2]}, "gap_between_the_cells_levels_at_Γ_eV": {"r²SCAN+rVV10": 0.27, "HSE06+D3(BJ)": 0.7}}, "top_of_the_path": {"height_A": 0.01, "from_the_axis_A": 0.0, "closest_contacts_A": ["He to Mo 3.14", "He to Mo 3.14", "He to Mo 3.14", "He to Mo 3.14", "He to Mo 3.15", "He to Mo 3.15"], "bader_charge_e": -0.06, "widening_A": {"Mo": 0.04}, "largest_move_of_a_sheet_atom_A": 0.08, "cell_moment_muB": {"r²SCAN+rVV10": 6.0, "HSE06+D3(BJ)": 6.0, "rev-vdW-DF2": 6.0, "RPBE+D3(0)": 6.0}, "gap_between_the_cells_levels_at_Γ_eV": {"r²SCAN+rVV10": 0.32, "HSE06+D3(BJ)": 0.91}, "energy_of_deforming_the_sheet_alone_eV": 0.06}, "path": {"about": "In r²SCAN+rVV10 on the quicker settings and the coarser mesh, with the smearing's entropy. Here energies count from the first image, in which the gas is already near the sheet, at about -0.01 eV from the free gas. The images include the saddles that were climbed. The others are only roughly relaxed, on springs, and can lie a few per cent over those. Of two humps that mirror each other only one was climbed. ", "images_height_A": [4.57, 4.02, 3.48, 2.94, 2.4, 1.86, 1.32, 0.79, 0.01, -0.05, -1.38, -1.91, -2.41, -2.94, -3.48, -4.02, -4.57], "images_eV": [0.0, 0.0, -0.01, 0.0, 0.02, 0.09, 0.23, 0.38, 0.44, 0.44, 0.22, 0.08, 0.02, -0.01, -0.01, 0.0, 0.0], "images_cell_moment_muB": [6.0, 6.0, 6.0, 6.0, 6.0, 6.0, 6.0, 6.0, 6.0, 6.0, 6.0, 6.0, 6.0, 6.0, 6.0, 6.0, 6.0], "saddles": [{"height_A": 0.01, "eV": 0.44}, {"height_A": -0.05, "eV": 0.44}]}, "structures": {"about": "Cartesian positions in Å, from r²SCAN+rVV10, of the guest and then of 24 of the sheet's atoms about its way.", "cell": [[14.29, 8.25, 0.0], [-14.29, 8.25, 0.0], [0.0, 0.0, 17.0]], "empty": ["Mo 3.09 -0.19 0.00", "S 4.69 -0.92 1.57", "S 4.69 -0.92 -1.57", "S -2.93 1.67 1.52", "S -2.93 1.67 -1.52", "Mo -1.40 2.75 0.00", "S -1.55 4.52 1.56", "S -1.55 4.52 -1.56", "Mo 1.40 2.75 0.00", "S 2.93 1.67 1.52", "S 2.93 1.67 -1.52", "S 1.55 4.52 1.56", "S 1.55 4.52 -1.56", "Mo -1.74 -2.59 0.00", "S 0.00 -3.36 1.51", "S 0.00 -3.36 -1.51", "Mo 1.74 -2.59 0.00", "S 3.16 -3.60 1.58", "S 3.16 -3.60 -1.58", "S -3.16 -3.60 1.58", "S -3.16 -3.60 -1.58", "S -4.69 -0.92 1.57", "S -4.69 -0.92 -1.57", "Mo -3.09 -0.19 0.00"], "well_before_the_top": ["He -0.04 0.04 3.45", "Mo 3.08 -0.19 0.00", "S 4.69 -0.92 1.57", "S 4.69 -0.92 -1.57", "S -2.93 1.67 1.52", "S -2.93 1.67 -1.52", "Mo -1.40 2.75 0.00", "S -1.55 4.52 1.56", "S -1.55 4.52 -1.56", "Mo 1.40 2.75 0.00", "S 2.93 1.67 1.52", "S 2.93 1.67 -1.52", "S 1.55 4.52 1.56", "S 1.55 4.52 -1.56", "Mo -1.73 -2.59 0.00", "S 0.00 -3.36 1.51", "S 0.00 -3.36 -1.51", "Mo 1.73 -2.59 0.00", "S 3.16 -3.60 1.58", "S 3.16 -3.60 -1.57", "S -3.16 -3.60 1.58", "S -3.16 -3.60 -1.57", "S -4.69 -0.92 1.57", "S -4.69 -0.92 -1.57", "Mo -3.09 -0.19 0.00"], "top_of_the_path": ["He 0.00 0.00 0.01", "Mo 3.14 -0.21 0.00", "S 4.71 -0.93 1.58", "S 4.71 -0.93 -1.58", "S -2.92 1.68 1.51", "S -2.92 1.68 -1.51", "Mo -1.38 2.82 0.00", "S -1.55 4.54 1.58", "S -1.55 4.54 -1.58", "Mo 1.38 2.82 0.00", "S 2.92 1.69 1.51", "S 2.92 1.68 -1.51", "S 1.55 4.54 1.58", "S 1.55 4.54 -1.58", "Mo -1.75 -2.61 0.00", "S 0.00 -3.37 1.51", "S 0.00 -3.37 -1.51", "Mo 1.75 -2.61 0.00", "S 3.16 -3.61 1.58", "S 3.16 -3.61 -1.58", "S -3.16 -3.61 1.58", "S -3.16 -3.61 -1.58", "S -4.71 -0.93 1.58", "S -4.71 -0.93 -1.58", "Mo -3.14 -0.21 0.00"]}, "run_times": ["r²SCAN+rVV10 relaxations of the perfect sheet's unit in VASP, at eight lattice constants (3 atoms): 1,317 s on 8 vCPUs (AMD EPYC).", "r²SCAN+rVV10 relaxation in VASP, with any trials of other spin states, 4 runs (74 to 75 atoms): 5,440 to 7,431 s each on 32 vCPUs (AMD EPYC).", "a search for resting places and paths, by the learned potential PET-MAD-S 1.6 (75 atoms): 570 s on 8 vCPUs (Intel Xeon).", "r²SCAN+rVV10 relaxation of one image across its path, in VASP, 18 runs (75 atoms): 809 to 3,549 s each on 16 vCPUs (AMD EPYC, Intel Xeon).", "r²SCAN+rVV10 search for a saddle in VASP, with the guest's vibrations and any trials of other spin states there, 2 runs (75 atoms): 8,399 to 11,563 s each on 32 vCPUs (AMD EPYC).", "single points in VASP, with any trials of other spin states, by r²SCAN+rVV10, rev-vdW-DF2, RPBE+D3(0), 3 runs (74 to 75 atoms): 17,728 to 24,266 s each on 16 vCPUs (AMD EPYC).", "single points in VASP, with any trials of other spin states, by r²SCAN+rVV10, HSE06+D3(BJ), 3 runs (74 to 75 atoms): 18,454 to 31,371 s each on 32 vCPUs (AMD EPYC).", "single points in VASP, with any trials of other spin states, by r²SCAN+rVV10, HSE06+D3(BJ), 3 runs (1 atoms): 151 to 156 s each on 8 vCPUs (AMD EPYC, Intel Xeon).", "single points in VASP, with any trials of other spin states, by r²SCAN+rVV10 (74 atoms): 16,210 s on 16 vCPUs (AMD EPYC).", "single points in VASP, with any trials of other spin states, by r²SCAN+rVV10, rev-vdW-DF2, RPBE+D3(0) (1 atoms): 272 s on 8 vCPUs (AMD EPYC).", "single points in VASP, with any trials of other spin states, by r²SCAN+rVV10 (1 atoms): 49 s on 8 vCPUs (AMD EPYC)."]}